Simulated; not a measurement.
{"formula": "Ir3Si4", "space_group": "Pnma", "property": "surface energy and work function", "of": {"face": "(0 0 1)", "termination": "Ir, with Si at 0.50 Å and IrSi at 1.13 Å beneath it as cut"}, "method": {"name": "r²SCAN on a slab", "program": "dft", "known_error": "In our r²SCAN tests, work functions were 0.2 eV too low on average and up to 0.7 (37 faces of 16 crystals), and five elements' mean surface energies within 21% of measurement; compounds' are untested."}, "notes": ["The surface stress is rough: in our test on one face of a metal, it went from 0.8 to 1.9 N/m with the mesh and the thickness.", "The cut isn't flat, but goes round some atoms.", "The cut breaks 20.0 Ir–Si (2.33 to 2.69 Å), 8.6 Ir–Ir (2.94 to 2.96 Å) and 5.7 Si–Si (2.66 Å) bonds per nm², for the two new faces together.", "The slab is bare and stoichiometric. A learned potential (PET-OMat) chose its cut and starting positions, from which r²SCAN relaxed it. A reconstruction may have been missed, and no other thickness was tried.", "The values leave out spin–orbit coupling."], "values": {"surface_energy_J_per_m2": 2.03, "work_function_eV": 4.42, "tensile_surface_stress_averaged_over_directions_N_per_m": 1.0, "outer_atoms_move_out_from_slab_middle_A": {"Ir": -0.35}}, "structure": {"cell": {"a": 18.9, "b": 3.7, "c": 5.809}, "sites": [["Ir", "4c", 0.0314, 0.25, 0.1964], ["Ir", "4c", 0.1763, 0.25, 0.0012], ["Ir", "4c", 0.3262, 0.25, 0.107], ["Si", "4c", 0.1436, 0.25, 0.3884], ["Si", "4c", 0.27, 0.25, 0.7175], ["Si", "4c", 0.4092, 0.25, 0.4226], ["Si", "4c", 0.4503, 0.25, 0.9738]], "relaxed_in": "r²SCAN", "starting_structure": "a calculated one from the Materials Project", "slab": {"atoms": 56, "thickness_A": 11.6, "surface_cell": {"a": 3.7, "b": 18.9, "gamma": 90.0}}}, "ground_state": {"method": "r²SCAN", "program": "dft", "energy_above_hull_meV_per_atom": 0, "magnetic_order": "none"}, "notes_on_the_results": {"notes": ["Another cut of this face gives 1.97 J/m²."]}, "run_times": {"this_property": ["The learned potential PET-OMat, first guess at the structure, which DFT may not use (28 atoms): 11 s on 4 vCPUs (AMD EPYC).", "The learned potential PET-OMat, screening and relaxations of candidate slabs, 4 runs: from 73 s (at most 112 atoms, 1 face) to 4.9 min (at most 112 atoms, 12 faces) on 16 vCPUs (AMD EPYC), summing to 10 min.", "r²SCAN relaxation in a fixed cell, 5 runs (cell with vacuum): from 54 s (28 atoms, 70 k-points, 5 steps) to 2.1 min (56 atoms, 36 k-points, 6 steps) on 16 vCPUs (AMD EPYC), summing to 7.6 min.", "r²SCAN single point, 7 runs: from 41 s (28 atoms, 540 k-points) to 2.3 min (56 atoms, 64 k-points, cell with vacuum) on 16 vCPUs, summing to 9.0 min.", "r²SCAN single point, 2 runs (28 atoms): 1.9 min (504 k-points) and 5.4 min (600 k-points) on 4 vCPUs.", "Together these used 7.6 vCPU-hours.", "These runs were for 5 cuts of its faces together."]}}